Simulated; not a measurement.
{"molecule": "ScCl3(thf)", "what": "How trichloro(tetrahydrofuran)scandium ionises, takes up an electron and breaks into ions, in the gas", "formula": "C4H8Cl3OSc", "ligands": {"thf": "tetrahydrofuran"}, "about": "Each species is calculated as one molecule in vacuum, in its lowest form found. Molecules are chosen to fill series, and some have never been made.", "series": ["The ions of MCl3(thf), in the gas", "The ions of ScCl3L (L neutral), in the gas", "Ions by the loss of Cl from MCl3(thf), in the gas", "Ions by the loss of Cl from ScCl3L (L neutral), in the gas", "Ions by the loss of thf from MCl3(thf), in the gas", "Ions by the loss of L from ScCl3L (L neutral), in the gas"], "method": {"program": "PySCF 2.15.1, with density fitting. Our own code converges most of its orbitals, by direct minimisation, moves the atoms, and does some of its sums in a faster order.", "structures": "Relaxed in ωB97X-D3(BJ) and def2-TZVP (def2-SVP on C and H past 12 atoms), with core potentials beyond Kr, and with diffuse s and p functions for an anion. Differences of its forces gave the harmonic vibrations. Hirshfeld's charges and spins rest on spherical, spin-restricted Hartree–Fock atoms in their ground configurations, with fractional fillings.", "search": "A neutral's shapes, conformers and spins were searched with the learned potential OrbMol-v2, and then with DFT. Each ion was relaxed in its likely spins, first in def2-SVP, from the neutral's structure, from forms that the potential proposed and, with up to 8 atoms, from stretched and bent ones. It's the lowest form that any start reached, even if its bonds changed. Other isomers weren't searched for, and may lie lower. A second search for ScCl2(thf)⁻ started with a neutral ligand pulled off. For ScCl2(thf)⁻, a low form with other bonds that the search had passed over was then tried in ωB97M-V. Whatever its spin, such a further form is given only if, with the shared terms, it's over 0.05 eV below the first in ωB97M-V, and below it in another functional too.", "energies": "Differences of single points on those structures, with all electrons and scalar relativity (X2C), in x2c-TZVPPall with diffuse s, p and d functions (on H, x2c-TZVPall with a diffuse s). Each electronic state is the lowest found in ωB97X-D3(BJ), and the other methods start from it. Open shells are unrestricted, and so is a singlet where that was found to lower it. The main method is ωB97M-V, whose VV10 term is added after convergence, and B2GP-PLYP is a double hybrid. Each species has the spin that is lowest in ωB97M-V, unless all three other functionals put another lower. PBE0, and r²SCAN more so, tend to spread a hole or an extra electron too widely, which makes such ions too stable. An anion counts only if it holds its electron, in ωB97M-V and at its own structure, since the energy of one that doesn't depends on the basis.", "shared_terms": "Every method's value includes the same spin–orbit shift, from two-component X2C with Boettger's screening, in a split-valence basis, with 30% exact and 70% non-collinear Slater exchange, whose spin part is scaled where a transition metal's spin would otherwise change. In tests that scaling itself lowered a state by up to 0.14 eV (2% of an ionisation energy), and which states had it isn't recorded. The shift can also miss much of a degenerate level's lowering, which matters most in small radicals of heavy metals. Adiabatic values and thresholds are for 0 K, with the same unscaled zero-point energies. Vertical ones have none. An affinity is positive where the anion lies below the neutral.", "neutrals_whose_search_was_refined_in_PBE0-D3(BJ)_in_dft": ["ScCl3(thf)", "ScCl3", "THF"]}, "checks_against_measurements": ["On 24 measured vertical ionisation energies of transition metals' compounds (d⁰ and d¹⁰ halides and oxides, metallocenes and two carbonyls), ωB97M-V is off by a mean of 0.22 eV (2.3%), which passes the limit of 5% that was set beforehand, as do its trends. It had no case like this one, so this counts as unchecked.", "On 23 measured adiabatic ionisation energies of transition metals' compounds (small oxides, carbonyls, Cp compounds and three monofluorides), ωB97M-V is off by a mean of 0.22 eV (2.9%), which passes the limit of 5% that was set beforehand, as do its trends. It had no case like this one, so this counts as unchecked.", "On 36 measured adiabatic electron affinities of transition metals' compounds (mostly oxides and carbonyls, with only two halides), ωB97M-V is off by a mean of 0.20 eV (9.8%), which passes the limit of 12% that was set beforehand, as do its trends. It had no case like this one, so this counts as unchecked.", "On 14 measured vertical detachment energies (two thirds of them of metal halides' closed-shell anions), ωB97M-V is off by a mean of 0.13 eV (2.7%), but that is too few to judge. It gave no value for 1 more. Its mean signed error is -2.0%, and its largest is 0.22 eV. Its differences between related molecules are 17% off, and 5 of the 5 that are clearly not zero have the right sign. The other methods' mean errors are PBE0-D3(BJ) 11.1% on 14, r²SCAN-D4 15.0% on 14, B2GP-PLYP-D3(BJ) 5.4% on 14, CCSD(T) 1.2% on 14.", "On 16 measured thresholds of dissociative ionisation (of halomethanes, three hydrides and three carbonyls), ωB97M-V is off by a mean of 0.25 eV (2.1%), which passes the limit of 3% that was set beforehand, as do its trends. It had no case like this one, so this counts as unchecked.", "Vertical affinities and the other thresholds have no check of their own."], "check_of_the_search": "120 of these molecules, of up to 25 atoms, were drawn at random and calculated again from other starts, with twice the search. Of 63 main-group ones, 59 kept their ionisation energies and adiabatic affinity within 0.05 eV (about 0.5% of an ionisation energy), and in 1 a value changed by over 0.2 eV or only one search found the ion. Of 57 with a transition metal, 54 kept their ionisation energies and adiabatic affinity within 0.05 eV (about 0.5% of an ionisation energy), and in none a value changed by over 0.2 eV or only one search found the ion.", "check_in_a_second_code": "Psi4 1.11 repeated ωB97M-V's single points for 56 small molecules drawn at random, from its own first guess and with no search for the electronic state. Of 99 adiabatic ionisation energies and affinities, 88 agree within 0.02 eV (about 0.2% of an ionisation energy, or 1% of an affinity), and 9 differ by over 0.1 eV. In 8 of those Psi4's total energies are the higher, as they would be if it stopped in a higher state. The median difference is 0.3 meV. ", "doubts": ["Some of these results are doubtful; see the notes after them."], "ionisation": {"vertical_ionisation_energy": {"eV": {"ωB97M-V": 10.77, "PBE0-D3(BJ)": 10.23, "r²SCAN-D4": 9.91, "B2GP-PLYP-D3(BJ)": 10.77}, "agreement": "They agree on its sign, and span 0.86 eV (8% of ωB97M-V's).", "of_which_eV": {"spin–orbit": -0.01}}, "adiabatic_ionisation_energy": {"eV": {"ωB97M-V": 9.81, "PBE0-D3(BJ)": 9.6, "r²SCAN-D4": 9.57, "B2GP-PLYP-D3(BJ)": 9.79}, "agreement": "They agree on its sign, and span 0.24 eV (2% of ωB97M-V's).", "of_which_eV": {"zero-point": -0.01, "spin–orbit": 0.0}}, "the_ion's_relaxation_from_the_neutral's_structure_in_ωB97M-V_eV": -0.95, "the_orbital_that_is_emptied_in_ωB97M-V": {"percent_on": {"Cl 3p": 100}, "rms_radius_Å": 2.5, "without_that_electron_it_is_a": "doublet"}}, "attachment": {"adiabatic_electron_affinity": {"eV": {"ωB97M-V": 0.59, "PBE0-D3(BJ)": 0.5, "r²SCAN-D4": 0.46, "B2GP-PLYP-D3(BJ)": 0.33}, "agreement": "They agree on its sign, and span 0.26 eV (44% of ωB97M-V's).", "of_which_eV": {"zero-point": 0.04, "spin–orbit": 0.0}}, "anion's_vertical_detachment_energy": {"eV": {"ωB97M-V": 1.35, "PBE0-D3(BJ)": 1.29, "r²SCAN-D4": 1.23, "B2GP-PLYP-D3(BJ)": 1.14}, "agreement": "They agree on its sign, and span 0.21 eV (16% of ωB97M-V's).", "of_which_eV": {"spin–orbit": 0.0}}, "the_extra_electron's_orbital_in_the_relaxed_anion_in_ωB97M-V": {"percent_on": {"Sc 3d": 61, "Sc 4s": 14, "beyond the free atoms' filled and partly filled shells": 22}, "rms_radius_Å": 1.6, "without_that_electron_it_is_a": "singlet"}, "notes": ["At the neutral's structure, ScCl3(thf)⁻ isn't bound in these calculations, so no vertical affinity is given.", "With its dipole of 7.2 D in ωB97M-V, the neutral probably does hold an electron at its own structure, in a diffuse orbital, by up to a few tenths of an eV."]}, "breaking": {"a_threshold_is": "The least energy that an electron has to bring, for two parts at rest in their lowest forms. An ion can appear later than that, since no barrier or rate of breaking is calculated, and attachment happens only at the molecule's resonances, which aren't calculated either. A negative threshold means that the step gives out energy. To break a bond into neutrals or an ion pair, an electron usually has to excite the molecule first, which can take several eV more than the energy given. Only the breaks that are listed were calculated, and another, such as one within a ligand or the loss of H2 or HX, may need less.", "breaks": [{"parts": [{"species": "ScCl2(thf)", "name": "dichloro(tetrahydrofuran)scandium", "spins": {"ScCl2(thf)": "doublet", "ScCl2(thf)⁺": "singlet", "ScCl2(thf)⁻": "singlet"}, "in_ωB97M-V_eV": {"adiabatic ionisation energy": 5.87, "adiabatic electron affinity, to ScCl2(thf)⁻ (as loosely held pieces)": 0.19}, "notes": ["ScCl2(thf)⁻ has 1 stretched or broken Sc–O bond (5.26 Å). Without the long bond, its pieces are ScCl2 (Hirshfeld charge -0.90) and C4H8O (Hirshfeld charge -0.10).", "In ωB97M-V a singlet form of ScCl2(thf)⁻ with the neutral's bonds lies 0.02 eV higher at 0 K, and gives an affinity of 0.16 eV."]}, {"species": "Cl", "name": "chlorine atom", "spins": {"Cl": "doublet", "Cl⁺": "triplet", "Cl⁻": "singlet"}, "in_ωB97M-V_eV": {"adiabatic ionisation energy": 12.99, "adiabatic electron affinity": 3.59}}], "thresholds": [{"bond dissociation energy at 0 K": "ScCl3(thf) → ScCl2(thf) + Cl", "eV": {"ωB97M-V": 5.21, "PBE0-D3(BJ)": 5.2, "r²SCAN-D4": 5.33, "B2GP-PLYP-D3(BJ)": 5.37}, "agreement": "They agree on its sign, and span 0.17 eV (3% of ωB97M-V's).", "of_which_eV": {"zero-point": -0.06, "spin–orbit": -0.04}}, {"dissociative ionisation": "e⁻ + ScCl3(thf) → ScCl2(thf)⁺ + Cl + 2 e⁻", "eV": {"ωB97M-V": 11.08, "PBE0-D3(BJ)": 11.01, "r²SCAN-D4": 11.06, "B2GP-PLYP-D3(BJ)": 11.09}, "agreement": "They agree on its sign, and span 0.08 eV (1% of ωB97M-V's).", "of_which_eV": {"zero-point": -0.04, "spin–orbit": -0.04}, "dissociation_energy_of_ScCl3(thf)⁺_into_these_in_ωB97M-V_eV": 1.27}, {"dissociative ionisation": "e⁻ + ScCl3(thf) → ScCl2(thf) + Cl⁺ + 2 e⁻", "eV": {"ωB97M-V": 18.2, "PBE0-D3(BJ)": 18.18, "r²SCAN-D4": 18.35, "B2GP-PLYP-D3(BJ)": 18.26}, "agreement": "They agree on its sign, and span 0.17 eV (1% of ωB97M-V's).", "of_which_eV": {"zero-point": -0.06, "spin–orbit": -0.01}, "dissociation_energy_of_ScCl3(thf)⁺_into_these_in_ωB97M-V_eV": 8.39}, {"dissociative attachment": "e⁻ + ScCl3(thf) → ScCl2(thf)⁻ (as loosely held pieces) + Cl", "eV": {"ωB97M-V": 5.03, "PBE0-D3(BJ)": 5.08, "r²SCAN-D4": 5.22, "B2GP-PLYP-D3(BJ)": 5.45}, "agreement": "They agree on its sign, and span 0.42 eV (8% of ωB97M-V's).", "of_which_eV": {"zero-point": -0.1, "spin–orbit": -0.04}, "dissociation_energy_of_ScCl3(thf)⁻_into_these_in_ωB97M-V_eV": 5.61}, {"dissociative attachment": "e⁻ + ScCl3(thf) → ScCl2(thf) + Cl⁻", "eV": {"ωB97M-V": 1.63, "PBE0-D3(BJ)": 1.68, "r²SCAN-D4": 1.76, "B2GP-PLYP-D3(BJ)": 1.86}, "agreement": "They agree on its sign, and span 0.23 eV (14% of ωB97M-V's).", "of_which_eV": {"zero-point": -0.06, "spin–orbit": 0.0}, "dissociation_energy_of_ScCl3(thf)⁻_into_these_in_ωB97M-V_eV": 2.21}, {"ion pair": "e⁻ + ScCl3(thf) → ScCl2(thf)⁺ + Cl⁻ + e⁻", "eV": {"ωB97M-V": 7.49, "PBE0-D3(BJ)": 7.49, "r²SCAN-D4": 7.49, "B2GP-PLYP-D3(BJ)": 7.58}, "agreement": "They agree on its sign, and span 0.09 eV (1% of ωB97M-V's).", "of_which_eV": {"zero-point": -0.04, "spin–orbit": 0.0}}]}, {"parts": [{"species": "ScCl3", "name": "scandium trichloride", "spins": {"ScCl3": "singlet", "ScCl3⁺": "doublet", "ScCl3⁻": "doublet"}, "in_ωB97M-V_eV": {"adiabatic ionisation energy": 10.93, "adiabatic electron affinity": 1.92}}, {"species": "THF", "name": "tetrahydrofuran", "spins": {"THF": "singlet", "THF⁺": "doublet"}, "in_ωB97M-V_eV": {"adiabatic ionisation energy": 9.22}, "notes": ["No form of THF⁻ was found that holds its electron and lies less than 1 eV above THF, in ωB97X-D3(BJ) and without zero-point energy."]}], "thresholds": [{"bond dissociation energy at 0 K": "ScCl3(thf) → ScCl3 + THF", "eV": {"ωB97M-V": 1.67, "PBE0-D3(BJ)": 1.62, "r²SCAN-D4": 1.65, "B2GP-PLYP-D3(BJ)": 1.79}, "agreement": "They agree on its sign, and span 0.17 eV (10% of ωB97M-V's).", "of_which_eV": {"zero-point": -0.07, "spin–orbit": 0.0}}, {"dissociative ionisation": "e⁻ + ScCl3(thf) → ScCl3⁺ + THF + 2 e⁻", "eV": {"ωB97M-V": 12.6, "PBE0-D3(BJ)": 12.35, "r²SCAN-D4": 12.3, "B2GP-PLYP-D3(BJ)": 12.73}, "agreement": "They agree on its sign, and span 0.43 eV (3% of ωB97M-V's).", "of_which_eV": {"zero-point": -0.07, "spin–orbit": 0.0}, "dissociation_energy_of_ScCl3(thf)⁺_into_these_in_ωB97M-V_eV": 2.79}, {"dissociative ionisation": "e⁻ + ScCl3(thf) → ScCl3 + THF⁺ + 2 e⁻", "eV": {"ωB97M-V": 10.89, "PBE0-D3(BJ)": 10.67, "r²SCAN-D4": 10.56, "B2GP-PLYP-D3(BJ)": 11.11}, "agreement": "They agree on its sign, and span 0.55 eV (5% of ωB97M-V's).", "of_which_eV": {"zero-point": -0.16, "spin–orbit": 0.0}, "dissociation_energy_of_ScCl3(thf)⁺_into_these_in_ωB97M-V_eV": 1.08}, {"dissociative attachment": "e⁻ + ScCl3(thf) → ScCl3⁻ + THF", "eV": {"ωB97M-V": -0.25, "PBE0-D3(BJ)": -0.24, "r²SCAN-D4": -0.19, "B2GP-PLYP-D3(BJ)": 0.0}, "agreement": "They leave its sign open, as one is within 0.05 eV of zero, and span 0.25 eV (100% of ωB97M-V's).", "of_which_eV": {"zero-point": -0.09, "spin–orbit": 0.0}, "dissociation_energy_of_ScCl3(thf)⁻_into_these_in_ωB97M-V_eV": 0.34}, {"ion pair": "e⁻ + ScCl3(thf) → ScCl3⁻ + THF⁺ + e⁻", "eV": {"ωB97M-V": 8.97, "PBE0-D3(BJ)": 8.82, "r²SCAN-D4": 8.73, "B2GP-PLYP-D3(BJ)": 9.32}, "agreement": "They agree on its sign, and span 0.59 eV (7% of ωB97M-V's).", "of_which_eV": {"zero-point": -0.18, "spin–orbit": 0.0}}]}], "notes": ["In ωB97M-V the lowest dissociative ionisation here is e⁻ + ScCl3(thf) → ScCl3 + THF⁺ + 2 e⁻, at 10.89 eV. Another is lower in B2GP-PLYP-D3(BJ).", "In ωB97M-V the lowest dissociative attachment here is e⁻ + ScCl3(thf) → ScCl3⁻ + THF, at -0.25 eV. It's the lowest in the other methods too."]}, "structures": [{"species": "ScCl3(thf)", "spin": "singlet", "in_ωB97X-D3(BJ)": {"parts": [{"part": "Sc", "count": 1, "Hirshfeld_charge_e": 0.47}, {"part": "Cl", "count": 2, "distances_Å": {"Sc–Cl": 2.298}, "Hirshfeld_charge_e": -0.27}, {"part": "Cl", "count": 1, "distances_Å": {"Sc–Cl": 2.309}, "Hirshfeld_charge_e": -0.28}, {"part": "thf", "count": 1, "distances_Å": {"Sc–O": 2.103}, "Hirshfeld_charge_e": 0.35}], "angles_degrees": {"Cl–Sc–Cl": [116, 120], "Cl–Sc–O": [96, 101, 103]}, "zero_point_energy_eV": 3.374, "atoms_Å": "Sc 0.000 0.000 0.000; Cl -0.883 -0.196 -2.112; Cl -1.274 -0.879 1.713; Cl 2.275 -0.113 0.298; C -2.032 3.554 1.227; C -1.191 3.042 2.401; C 0.062 2.540 1.705; O -0.424 2.015 0.429; C -1.776 2.509 0.150; H -3.102 3.637 1.465; H -1.676 4.543 0.897; H -0.965 3.819 3.145; H -1.698 2.206 2.907; H 0.580 1.727 2.232; H 0.781 3.341 1.475; H -1.778 2.889 -0.879; H -2.466 1.654 0.227"}}, {"species": "ScCl3(thf)⁺", "spin": "doublet", "⟨S²⟩_in_ωB97M-V": 0.76, "starts_relaxed": {"by the learned potential": 20, "by DFT": 2}, "in_ωB97X-D3(BJ)": {"parts": [{"part": "Sc", "count": 1, "Hirshfeld_charge_e": 0.65, "Hirshfeld_spin": 0.01}, {"part": "Cl", "count": 2, "distances_Å": {"Sc–Cl": 2.385}, "Hirshfeld_charge_e": 0.02, "Hirshfeld_spin": 0.5}, {"part": "Cl", "count": 1, "distances_Å": {"Sc–Cl": 2.231}, "Hirshfeld_charge_e": -0.16, "Hirshfeld_spin": 0.0}, {"part": "thf", "count": 1, "distances_Å": {"Sc–O": 2.036}, "Hirshfeld_charge_e": 0.47, "Hirshfeld_spin": 0.0}], "angles_degrees": {"Cl–Sc–Cl": [67, 127], "Cl–Sc–O": [109, 110, 111]}, "zero_point_energy_eV": 3.361, "atoms_Å": "Sc 0.000 0.000 0.000; Cl -0.678 -0.094 -2.284; Cl -1.678 -1.643 -0.412; Cl 2.058 -0.333 0.795; C -2.220 3.498 1.236; C -1.267 3.390 2.431; C -0.143 2.519 1.899; O -0.820 1.619 0.923; C -2.206 2.091 0.667; H -3.236 3.803 1.523; H -1.843 4.218 0.494; H -0.890 4.365 2.767; H -1.763 2.903 3.285; H 0.347 1.879 2.645; H 0.611 3.085 1.333; H -2.378 2.025 -0.416; H -2.879 1.405 1.201"}}, {"species": "ScCl3(thf)⁻", "spin": "doublet", "⟨S²⟩_in_ωB97M-V": 0.75, "starts_relaxed": {"by the learned potential": 20, "by DFT": 3}, "in_ωB97X-D3(BJ)": {"parts": [{"part": "Sc", "count": 1, "Hirshfeld_charge_e": 0.16, "Hirshfeld_spin": 0.88}, {"part": "Cl", "count": 1, "distances_Å": {"Sc–Cl": 2.458}, "Hirshfeld_charge_e": -0.42, "Hirshfeld_spin": 0.02}, {"part": "Cl", "count": 1, "distances_Å": {"Sc–Cl": 2.476}, "Hirshfeld_charge_e": -0.4, "Hirshfeld_spin": 0.02}, {"part": "Cl", "count": 1, "distances_Å": {"Sc–Cl": 2.42}, "Hirshfeld_charge_e": -0.42, "Hirshfeld_spin": 0.02}, {"part": "thf", "count": 1, "distances_Å": {"Sc–O": 2.318}, "Hirshfeld_charge_e": 0.08, "Hirshfeld_spin": 0.05}], "angles_degrees": {"Cl–Sc–Cl": [110, 113, 130], "Cl–Sc–O": [83, 84, 134]}, "zero_point_energy_eV": 3.335, "atoms_Å": "Sc 0.000 0.000 0.000; Cl -0.782 0.518 -2.273; Cl -1.300 -0.475 2.053; Cl 2.096 -1.209 0.034; C -2.357 3.576 1.240; C -1.468 3.187 2.424; C -0.189 2.741 1.724; O -0.612 2.186 0.467; C -1.997 2.509 0.210; H -3.432 3.571 1.480; H -2.093 4.581 0.868; H -1.294 4.010 3.135; H -1.903 2.331 2.963; H 0.360 1.966 2.278; H 0.488 3.589 1.516; H -2.076 2.827 -0.838; H -2.595 1.595 0.353"}}], "notes_on_the_results": {"doubts": ["In B2GP-PLYP-D3(BJ) the first search's form of ScCl2(thf)⁻ is lower than the one given, by up to 0.05 eV.", "In ωB97M-V, ScCl2(thf)⁻ is a mixture of spins (⟨S²⟩ is 0.16, against 0.00 for a pure singlet), and no energy is corrected for that."]}, "run_times": ["ωB97X-D3(BJ) relaxations of a neutral species, with its vibrations, and its single points in four functionals and with spin–orbit coupling, and its ions at that structure, its Hartree–Fock orbitals and its dipole in small fields, in PySCF, 2 runs (16 to 17 atoms): 1,302 to 1,496 s each on 8 vCPUs (AMD EPYC).", "search over the ions' shapes, conformers and spins, with the learned potential OrbMol-v2, 4 runs (4 to 17 atoms): 29 to 86 s each on 4 vCPUs (AMD EPYC).", "ωB97X-D3(BJ) relaxations of a cation, with its vibrations, and its single points in four functionals and with spin–orbit coupling, in PySCF, 2 runs (16 to 17 atoms): 866 to 1,409 s each on 8 vCPUs (AMD EPYC).", "ωB97X-D3(BJ) relaxations of an anion, with its vibrations, and its single points in four functionals and with spin–orbit coupling, in PySCF, 3 runs (16 to 17 atoms): 1,033 to 3,504 s each on 8 vCPUs (AMD EPYC).", "search over shapes, conformers and spins, with the learned potential OrbMol-v2 (16 atoms): 69 s on 4 vCPUs (AMD EPYC).", "ωB97X-D3(BJ) relaxations of an anion, with its vibrations, and its single points in four functionals and with spin–orbit coupling, in PySCF (16 atoms): 2,294 s on 16 vCPUs (AMD EPYC).", "ωB97X-D3(BJ) relaxations of a neutral species, with its vibrations, and its single points in four functionals and with spin–orbit coupling, and its ions at that structure, its Hartree–Fock orbitals and its dipole in small fields, in PySCF, 3 runs (1 to 13 atoms): 20 to 278 s each on 4 vCPUs (AMD EPYC, Intel Xeon).", "ωB97X-D3(BJ) relaxations of a cation, with its vibrations, and its single points in four functionals and with spin–orbit coupling, in PySCF, 3 runs (1 to 13 atoms): 14 to 417 s each on 4 vCPUs (AMD EPYC).", "ωB97X-D3(BJ) relaxations of an anion, with its vibrations, and its single points in four functionals and with spin–orbit coupling, in PySCF, 2 runs (1 to 4 atoms): 13 to 412 s each on 4 vCPUs (AMD EPYC).", "ωB97X-D3(BJ) relaxations of an anion, in PySCF (13 atoms): 40 s on 4 vCPUs (Intel Xeon)."]}